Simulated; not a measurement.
{"formula": "Cs2CdGe3Se8", "space_group": "P2_12_12_1", "property": "a calculation that gave no result", "of": "relaxed structure and ground state", "method": {"name": "HSE06", "program": "VASP 6.6.1", "in_general": "The crystal is relaxed with density functional theory in VASP, a plane-wave PAW code, using HSE06, a hybrid functional with a quarter of exact exchange at short range, with spin. DFT starts from a learned potential's guess (PET-MAD or PET-OMat) where that lies near the starting structure, and from the starting structure too where the guess goes far. A few collinear magnetic orders are tried wherever a moment survives, and the relaxation keeps the starting symmetry unless such an order lowers it. All this is at 0 K, for perfectly ordered crystals, without zero-point energy, spin–orbit coupling, a Hubbard U or long-range dispersion forces. VASP gives the energies, forces and stresses, and our own optimiser moves the atoms and the cell, with the stress corrected for the finite cutoff."}, "notes": ["Its times may leave out other runs that it had begun."], "structure": {"relaxed_in": null, "starting_structure": "a measured one from the Crystallography Open Database", "before_relaxation": {"space_group": "P2_12_12_1", "cell": {"a": 7.705, "b": 12.682, "c": 17.821}, "sites": [["Cs", "4a", 0.2319, 0.1877, 0.3469], ["Cs", "4a", 0.2455, 0.1227, 0.9483], ["Cd", "4a", 0.0206, 0.0009, 0.6529], ["Ge", "4a", 0.0205, 0.527, 0.3455], ["Ge", "4a", 0.2355, 0.5508, 0.6759], ["Ge", "4a", 0.2397, 0.5618, 0.0166], ["Se", "4a", 0.002, 0.9136, 0.2626], ["Se", "4a", 0.0029, 0.4026, 0.4477], ["Se", "4a", 0.0079, 0.1244, 0.7716], ["Se", "4a", 0.0149, 0.1254, 0.5337], ["Se", "4a", 0.2187, 0.3691, 0.6398], ["Se", "4a", 0.2219, 0.1349, 0.1502], ["Se", "4a", 0.2316, 0.3803, 0.0514], ["Se", "4a", 0.2381, 0.3667, 0.8421]]}}, "notes_on_the_results": {"notes": ["The cell is over our size limit for HSE06 in VASP, which counts its volume, electrons and k-points."]}, "run_times": {"this_calculation": ["The learned potential PET-MAD, first guess at the structure, which DFT may not use (56 atoms): 22 s on 4 vCPUs (AMD EPYC).", "VASP, r²SCAN single point, 2 runs (56 atoms): 23 min (4 k-points, spin-polarised, light settings) and 27 min (12 k-points) on 16 vCPUs (Intel Xeon).", "The learned potential PET-OMat, finite-difference Hessian to precondition DFT's relaxation (56 atoms): 22 s on 4 vCPUs (AMD EPYC).", "VASP, r²SCAN relaxation (56 atoms, 4 k-points, 10 steps): 1.8 h on 16 vCPUs (Intel Xeon).", "Together these used 42 vCPU-hours."]}}